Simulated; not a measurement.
{"formula": "Ta3VRu", "space_group": "C2/m", "property": "relaxed structure and formation energy", "method": {"name": "r²SCAN", "program": "dft", "known_error": "On magnetic metals in our tests, it missed measured formation enthalpies by 0.08 eV per atom and volumes by 2% on average. Its competing phases and elements may have used any of our builds. Put on one zero, their energies agreed within 0.13 meV per atom in nine of ten, but about one magnetic run in fifty ended in another state."}, "notes": ["A learned potential took the relaxation's first steps, and DFT finished it. No distortion of lower symmetry was looked for, except any that an order of spins or orbitals brings, so the crystal may be unstable against one.", "The values with spin–orbit coupling rest on a further run, with no atom moved and the spins started along c. All the others leave it out.", "The hull is built from a list of measured and predicted phases of these elements, in the same method. Most of those were relaxed by a learned potential and then loosely by DFT, which in a few left the potential's cell as it was.", "In our tests the cohesive energies of 22 transition metals missed by 0.4 eV per atom on average, and a compound carries its elements' errors in proportion.", "The states at the Fermi level are averaged over about 0.1 eV.", "A label such as Ta1 counts that element's sites, in the structure's order.", "The formation energy is relative to bcc Ta, bcc V and hcp Ru.", "Our list of phases has no other structure of this formula, so none was compared."], "caution": "Some of these results are doubtful; see the notes after them.", "structure": {"cell": {"a": 10.153, "b": 3.15, "c": 10.089, "beta": 90.7}, "sites": [["Ta", "4i", 0.1426, 0, 0.4546], ["Ta", "4i", 0.251, 0, 0.7495], ["Ta", "4i", 0.3561, 0, 0.0483], ["V", "4i", 0.45, 0, 0.3463], ["Ru", "4i", 0.0501, 0, 0.1514]], "relaxed_in": "r²SCAN", "before_relaxation": {"source": "a calculated one from the Alexandria database", "space_group": "C2/m", "cell": {"a": 10.198, "b": 3.165, "c": 10.163, "beta": 90.52}, "sites": [["Ta", "4i", 0.1431, 0, 0.4544], ["Ta", "4i", 0.2504, 0, 0.7493], ["Ta", "4i", 0.3558, 0, 0.0484], ["V", "4i", 0.4499, 0, 0.3473], ["Ru", "4i", 0.0503, 0, 0.1521]]}}, "values": {"formation_energy_eV_per_atom": -0.228, "energy_above_hull_meV_per_atom": 70, "cohesive_energy_eV_per_atom": 7.2, "band_gap_eV": 0.0, "states_at_fermi_level_per_eV_per_atom": 0.58, "unenhanced_sommerfeld_coefficient_mJ_per_K2_per_mol_of_atoms": 1.36, "density_g_per_cm3": 14.31, "volume_Å3_per_atom": 16.13, "magnetic_order": "antiferromagnetic", "kind_of_order_is_decided_in_this_method": false, "net_moment_μB_per_formula_unit": 0.0, "formation_energy_with_spin_orbit_eV_per_atom": -0.235, "band_gap_with_spin_orbit_eV": 0.0, "states_at_fermi_level_with_spin_orbit_per_eV_per_atom": 0.59, "dimensions_of_bonding": 3, "is_polar": false, "nearest_neighbours_Å": {"Ta–Ru": 2.72, "Ta–V": 2.73, "V–Ru": 2.73}, "neighbours": {"Ta1": "5 V (4 at 2.73 and 1 at 3.32 Å), 8 Ta at 2.82 to 3.16 Å and 1 Ru at 3.19 Å", "Ta2": "3 Ru (2 at 2.74 and 1 at 3.23 Å), 3 V (2 at 2.74 and 1 at 3.20 Å) and 8 Ta at 2.81 to 3.19 Å", "Ta3": "5 Ru (2 at 2.72, 2 at 2.74 and 1 at 3.29 Å), 8 Ta at 2.81 to 3.19 Å and 1 V at 3.14 Å", "V": "2 Ru at 2.73 Å, 9 Ta (6 at 2.73 to 2.74 and 3 at 3.14 to 3.32 Å) and 3 V (2 at 3.15 and 1 at 3.25 Å)", "Ru": "9 Ta (6 at 2.72 to 2.74 and 3 at 3.19 to 3.29 Å), 2 V at 2.73 Å and 3 Ru (2 at 3.15 and 1 at 3.21 Å)"}, "lowest_mixture_of_other_formulas": [{"formula": "Ta3Ru", "space_group": "P4/mmm", "share_of_atoms": 0.4, "formation_energy_eV_per_atom": -0.313, "structure_is_from": "Alexandria"}, {"formula": "Ta2V3Ru", "space_group": "R-3m", "share_of_atoms": 0.4, "formation_energy_eV_per_atom": -0.316, "structure_is_from": "Alexandria"}, {"formula": "Ta5Ru", "space_group": "C2/m", "share_of_atoms": 0.2, "formation_energy_eV_per_atom": -0.229, "structure_is_from": "Alexandria"}], "energy_above_that_mixture_meV_per_atom": 70}, "notes_on_the_results": {"notes": ["The magnetic order is undecided, since the lowest states are too close to rank with confidence. Only some starts reach its moments, and DFT often gives such a metal moments that the real one lacks, so this one's may not be real."]}, "run_times": {"relaxation_and_ground_state": ["The learned potential PET-OMat, first guess at the structure, which DFT may not use (10 atoms): 9 s on 4 vCPUs (AMD EPYC).", "r²SCAN single point, 2 runs (10 atoms): 15 s (192 k-points, light settings) and 17 s (80 k-points, spin-polarised) on 4 vCPUs (AMD EPYC).", "r²SCAN single point, 16 runs: from 11 s (10 atoms, 192 k-points, spin-polarised, light settings) to 47 s (10 atoms, 576 k-points, spin-polarised) on 16 vCPUs (AMD EPYC), summing to 6.4 min.", "r²SCAN relaxation (10 atoms, 240 k-points, 6 steps): 14 s on 16 vCPUs (AMD EPYC).", "r²SCAN single point with band energies (10 atoms, 576 k-points, bands at 424 k-points, spin-polarised): 85 s on 16 vCPUs (AMD EPYC).", "r²SCAN single point with density of states (10 atoms, 108 k-points, 864-point k-mesh for the density of states, spin-polarised): 29 s on 16 vCPUs (AMD EPYC).", "r²SCAN+SOC single point with density of states (10 atoms, 108 k-points, 864-point k-mesh for the density of states): 2.0 min on 16 vCPUs (AMD EPYC).", "Together these used 2.9 vCPU-hours."]}}